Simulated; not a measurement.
{"formula": "CdRhF6", "space_group": "R-3", "property": "electronic permittivity and Born charges", "method": {"name": "HSE06 perturbation theory, with the ions held, on the structure from r²SCAN, in its magnetic order", "program": "dft", "known_error": "In our tests of HSE06 on 15 magnetic insulators, beside four in which it gave no value or didn't finish, the electronic permittivity was typically 6% from the measured one, and no crystal's mean error was much over 10%, except in two compounds of Eu, whose values were 20 and 51% too high, but no tested crystal had a moment on a 4d or 5d metal."}, "notes": ["The indices and the reflectance, at normal incidence, hold well below the gap and above the vibrations, and the polarisability is by Clausius and Mossotti's relation. A single permittivity is a mean over directions, and the single index and the reflectance follow from the mean electronic permittivity. The principal indices are listed lowest first, and the birefringence is their spread.", "Tensors have x along a and y in the plane of a and b, and a Born tensor is that of the atom at its site's listed position, with a row for each direction of the field.", "The structure's stability wasn't tested in HSE06.", "The remaining notes are on the crystal's structure and ground state.", "r²SCAN can choose the wrong magnetic order, or give one to a crystal that really has none."], "caution": "Some of these results are doubtful; see the notes after them.", "values": {"electronic_permittivity": 2.73, "refractive_index": 1.65, "principal_refractive_indices": [1.64, 1.64, 1.675], "birefringence": 0.035, "reflectance_below_the_gap": 0.06, "electronic_polarisability_Å3_per_formula_unit": 9.55, "electronic_permittivity_tensor": [[2.69, 0, 0], [0, 2.69, 0], [0, 0, 2.8]], "born_charges_e": [{"site": "Cd", "mean": 2.75, "tensor": [[2.63, 0.43, 0], [-0.43, 2.63, 0], [0, 0, 2.98]]}, {"site": "Rh", "mean": 3.72, "tensor": [[3.66, -0.4, 0], [0.4, 3.66, 0], [0, 0, 3.84]]}, {"site": "F", "mean": -1.08, "tensor": [[-1.01, 0.5, -0.58], [0.51, -1.09, 0.59], [-0.57, 0.58, -1.14]]}]}, "structure": {"cell": {"a": 5.123, "c": 14.452}, "sites": [["Cd", "3a", 0, 0, 0], ["Rh", "3b", 0, 0, 0.5], ["F", "18f", 0.0091, 0.3073, 0.4222]], "relaxed_in": "r²SCAN", "starting_structure": "a calculated one from the Materials Project"}, "ground_state": {"method": "r²SCAN", "program": "dft", "energy_above_hull_meV_per_atom": 0, "magnetic_order": "ferromagnetic", "kind_of_order_is_decided_in_this_method": false}, "notes_on_the_results": {"notes": ["Where the gap without exact exchange is narrow or closed, as it is here, HSE06's electronic permittivity can be far off.", "The remaining notes are on the crystal's structure and ground state.", "The magnetic order is undecided, since the lowest states are too close to rank with confidence.", "The gap depends on the order: in r²SCAN and on the same k-points, another state, with opposed spins and no net moment, has a gap that is 0.07 eV wider.", "Without a U, the gap in r²SCAN of a compound with moments on an open d shell can be several times too narrow.", "The ground state leaves out spin–orbit coupling, which is strong on Rh, and can change or remove the moments, and with them the order and any gap."]}, "run_times": {"this_property": ["HSE06 single point (8 atoms, 81 k-points, spin-polarised): 17 s on 16 vCPUs (AMD EPYC).", "HSE06 DFPT permittivity and Born charges with their ground state (8 atoms, 81 k-points, spin-polarised): 7.9 min on 16 vCPUs (AMD EPYC).", "Together these used 2.2 vCPU-hours."]}}